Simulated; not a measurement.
{"formula": "ZnCoPdO4", "space_group": "Imma", "property": "surface energy and band edges", "of": {"face": "(1 0 1)", "termination": "half a plane of Co, with Zn at 0.57 Å beneath it as cut"}, "method": {"name": "r²SCAN on a slab, with HSE06 for the band edges that are marked so", "program": "dft", "known_error": "Magnets with a gap are untested, and on ten faces of other crystals ionisation energies were on average 0.8 eV too low in r²SCAN and 0.4 eV off in HSE06, and up to 1.7 and 1.1 too low."}, "notes": ["The slab was started in the crystal's magnetic order, and no other was tried at the face.", "The band edges given are the crystal's own.", "The surface stress is rough: in our test on one face of a metal, it went from 0.8 to 1.9 N/m with the mesh and the thickness.", "The moments are sizes, for each element's outermost atoms, however deep those lie. Each is within a sphere whose radius is about 0.4 of its atom's shortest bond, so a change in that bond at the face changes the value by that alone.", "The cut leaves half of one plane on each side, and a face that ends in a whole plane can have very different values.", "The cut breaks 9.8 Co–O (1.91 to 1.93 Å) and 6.5 Zn–O (2.00 Å) bonds per nm², for the two new faces together.", "The slab's atoms weren't shaken in DFT, so any distortion that orders the orbitals at the face may have been missed. In our tests with a U on six faces whose ions have a choice of orbitals, shaking lowered two surface energies, by 12 and 23%.", "The slab is bare and stoichiometric. A learned potential (PET-OMat) chose its cut and starting positions, from which r²SCAN relaxed it, with its middle held. A reconstruction may have been missed.", "The remaining notes are on the crystal's structure and ground state.", "r²SCAN can choose the wrong magnetic order, or give one to a crystal that really has none."], "caution": "Some of these results are doubtful; see the notes after them.", "values": {"surface_energy_J_per_m2": 1.3, "ionisation_energy_eV": 4.41, "electron_affinity_eV": 4.09, "ionisation_energy_hse06_eV": 5.32, "electron_affinity_hse06_eV": 3.63, "work_function_eV": 4.02, "gap_at_face_eV": 0.0, "tensile_surface_stress_averaged_over_directions_N_per_m": -1.7, "outer_atoms_move_out_from_slab_middle_A": {"Co": -0.15}, "moment_within_spheres_of_topmost_atoms_μB": {"Pd": 0.15}, "their_moment_within_spheres_in_the_crystal_μB": {"Pd": 0.5}}, "structure": {"cell": {"a": 5.749, "b": 5.835, "c": 8.75}, "sites": [["Zn", "4e", 0, 0.25, 0.6185], ["Co", "4c", 0.25, 0.25, 0.25], ["Pd", "4a", 0, 0, 0], ["O", "8h", 0, 0.0302, 0.2563], ["O", "8i", 0.2384, 0.25, 0.0323]], "relaxed_in": "r²SCAN", "starting_structure": "a calculated one from the Alexandria database", "slab": {"atoms": 140, "thickness_A": 24.0, "surface_cell": {"a": 5.83, "b": 10.47, "gamma": 90.0}}}, "ground_state": {"method": "r²SCAN", "program": "dft", "energy_above_hull_meV_per_atom": 101, "magnetic_order": "antiferromagnetic"}, "notes_on_the_results": {"notes": ["Those differ slightly, which adds to the error of any difference between the runs, and can by itself fail a check.", "Relaxed in a learned potential, the crystal itself gains a little by distorting, which may have lowered this surface energy by up to 0.06 J/m².", "The slab has no gap. That may be because its faces have states of their own, but also because its d or f electrons have filled other orbitals than in the crystal, so all its values are doubtful.", "The band edges in HSE06 rest on its gap for the crystal, of 1.69 eV. If this gap lies between the filled and the empty d levels of Co, HSE06 may overstate it, since in pyrite it sets such levels over 1 eV farther apart than GW does (Zhang and Jiang, 2021, Front. Chem. 9, 747972).", "HSE06 was run on a mesh that is coarse for a slab with no gap, so its band edges are less sure.", "In r²SCAN+U (U = 2.3 eV on Co) the crystal has a gap of 0.27 eV. Here it's relaxed and cut without the U, which our slabs keep only for closed shells, or for magnets with a clear gap. The slab's d or f electrons may still have settled in other orbitals than the crystal's, which isn't checked directly.", "Another cut of this face gives 1.36 J/m², as the mean of its two sides.", "The remaining notes are on the crystal's structure and ground state.", "Without a U, the gap in r²SCAN of a compound with moments on an open d shell can be several times too narrow."]}, "run_times": {"this_property": ["The learned potential PET-OMat, first guess at the structure, which DFT may not use (28 atoms): 9 s on 4 vCPUs (AMD EPYC).", "The learned potential PET-OMat, screening and relaxations of candidate slabs, 4 runs: from 2.6 min (at most 96 atoms, 1 face) to 9.2 min (at most 197 atoms, 6 faces) on 16 vCPUs (AMD EPYC), summing to 20 min.", "r²SCAN single point, 22 runs (spin-polarised): from 20 s (28 atoms, 105 k-points) to 24 min (140 atoms, 15 k-points, cell with vacuum) on 16 vCPUs (AMD EPYC), summing to 2.8 h.", "r²SCAN single point, 5 runs (140 atoms, spin-polarised, cell with vacuum): from 16 min (60 k-points) to 54 min (49 k-points) on 32 vCPUs, summing to 2.3 h.", "r²SCAN relaxation in a fixed cell, with its SCF unconverged, 2 runs (84 atoms, 9 k-points, spin-polarised, cell with vacuum): 20 to 26 min each on 16 vCPUs (AMD EPYC).", "r²SCAN relaxation in a fixed cell (84 atoms, 9 k-points, spin-polarised, cell with vacuum, 13 steps): 3.5 h on 32 vCPUs (AMD EPYC).", "r²SCAN relaxation in a fixed cell (84 atoms, 12 k-points, spin-polarised, cell with vacuum, 6 steps): 58 min on 16 vCPUs (AMD EPYC).", "r²SCAN relaxation in a fixed cell, 9 runs (spin-polarised, cell with vacuum): from 3.5 min (84 atoms, 12 k-points, 6 steps) to 18 min (140 atoms, 9 k-points, 11 steps) on 16 vCPUs (AMD EPYC), summing to 78 min.", "r²SCAN relaxation in a fixed cell, 2 runs (140 atoms, 28 k-points, spin-polarised, cell with vacuum): 12 min (6 steps) and 28 min (12 steps) on 32 vCPUs (AMD EPYC).", "r²SCAN single point with band energies, 3 runs (spin-polarised): from 16 s (28 atoms, 64 k-points, bands at 1 k-point) to 22 min (140 atoms, 16 k-points, bands at 20 k-points, cell with vacuum) on 16 vCPUs (AMD EPYC), summing to 36 min.", "r²SCAN single point with band energies (28 atoms, 24 k-points, bands at 1 k-point, spin-polarised): 17 s on 4 vCPUs (AMD EPYC).", "HSE06 single point with band energies (28 atoms, 24 k-points, bands at 3 k-points, spin-polarised): 55 s on 16 vCPUs (AMD EPYC).", "HSE06 single point, 2 runs (84 atoms, spin-polarised, cell with vacuum): 14 min (4 k-points) and 20 min (6 k-points) on 16 vCPUs (AMD EPYC).", "HSE06 single point, 3 runs (84 atoms, 8 k-points, spin-polarised, cell with vacuum): 16 to 24 min each on 32 vCPUs (AMD EPYC), summing to 62 min.", "r²SCAN relaxation in a fixed cell, unfinished (84 atoms, 9 k-points, spin-polarised, cell with vacuum): 5.0 h on 32 vCPUs (AMD EPYC).", "Together these used 521 vCPU-hours.", "These runs were for 6 cuts of its faces together."]}}